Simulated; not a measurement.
{"material": "amorphous SiO₂/largely crystalline HfO₂ with an oxide layer of 75% Cs and 25% Pb", "family": "dipole layers between amorphous silica and largely crystalline hafnia", "design": {"dopant": "Cs", "codopant": "Pb", "share": 25}, "added_cations_1e14_per_cm2": {"Cs": 5.44, "Pb": 1.81}, "method": "Learned potentials made this structure. NEP89 quenched the two films, and PET-MAD relaxed them, and then, with every mass set to 25 u, melted the middle of the stack at 5000 K, held it at 3200 K for 4.5 ps, cooled it to 1400 K in 9 ps and then to 100 K, and relaxed it. r²SCAN at 500 eV (PAW, Γ point, dipole correction) then relaxed it for up to 12 steps, towards 0.12 eV/Å. Atoms tagged 0 stayed where the potentials put them, and those tagged 2 moved as one body. The undoped stacks' and crystalline oxides' values were calculated beforehand in the DFT code, with the same PAW files. A threshold shift is the vacuum step of a blank, which is the same stack with a layer of HfO₂, less this stack's.", "check_against_measurements": "This method missed its check: for six elements, differences between mean shifts were 0.32 V off, where 0.25 was allowed and predicting no change gives 0.44. That supports a large change's direction, and not its size. The other quantities are unchecked. No measured shift was compared for Cs. No measured shift was compared for Pb.", "limits": "There is no silicon channel, gate metal or fixed charge, and the layer was put at the interface by hand. The potentials have no explicit long-range electrostatics. PET-MAD's energies favour large dipoles more than r²SCAN's do, so it probably exaggerates differences between layers. The slab's free faces can set its gap. The melt's height is fixed by an assumed volume for each oxide, which the added thickness mostly repeats.", "note": "This is one small glass. Its step scatters from glass to glass by 0.6 to 1.2 V, depending on the layer, so only the mean of many is a prediction. A state's shares are as the DFT code divides it among the atoms, and another division would give other shares.", "zero_of_the_shifts": "The blank only adds HfO₂ to HfO₂, which should shift nothing, yet its vacuum step lies 0.26 ± 0.05 V from that of the stack with no layer, for an unknown cause. So the zero of these shifts is unsure by about that much, and those from the blank were mostly more negative than the measured ones.", "threshold_shift_of_all_cells_V": {"mean": -2.036, "standard_error": 0.105, "cells": 127, "mean_from_the_stack_with_no_layer": -1.767}, "r2SCAN": {"vacuum_step_hafnia_less_silica_eV": 1.56, "slab_gap_eV": 2.015, "highest_filled_state_shares": {"Si": 0.0, "O": 0.86, "Hf": 0.04, "Cs": 0.01, "Pb": 0.1}, "lowest_empty_state_shares": {"Si": 0.37, "O": 0.57, "Hf": 0.0, "Cs": 0.05, "Pb": 0.0}, "threshold_shift_V": -3.355, "largest_force_left_eV_per_angstrom": 0.112, "dopants": {"Cs": {"effective_coordination_number": 4.12, "oxygen_bond_angstrom": 2.968, "share_of_its_oxygens_on_Si": 0.33, "share_of_its_oxygens_on_Hf": 0.67}, "Pb": {"effective_coordination_number": 3.93, "oxygen_bond_angstrom": 2.343, "share_of_its_oxygens_on_Si": 0.12, "share_of_its_oxygens_on_Hf": 0.88}}, "Si_O_Si_bridges": 47, "oxygens_on_one_Si": 2, "O_O_bonds": 0}, "structure_from_the_learned_potentials": {"cell_angstrom": [10.5, 10.5, 30.0], "elements": "Si O O Si O O Si O O O O O O O O O O O Si Si O Si O O O O Si Si O O Si O O Si Si O Si O Si Si O O O O Si Si O O O O O O O Si Si O O O Si Si Si O O Si O O O Si O O O Si O O O O Hf O O O O Hf O O O O Hf O O O O O O Hf O Hf O O Hf O O O O Hf Hf Hf Hf Hf O Hf Hf Hf Hf O Hf Hf Hf O Hf O O O O Hf O Hf O O O O O O O O O O Hf O O Hf O Hf O O Cs Cs O O O Cs Cs Pb Cs O Cs O Pb", "tags": "0010011010001101100100001001101110110010011110000110110111001001011101011112112111121122221212222122122211212111212211221112211122121222112221121111111111111", "positions_angstrom": [[9.808, 4.388, 5.934], [6.827, 3.411, 7.728], [9.892, 6.913, 11.81], [0.954, 9.727, 6.382], [6.502, 7.398, 5.386], [4.822, 6.867, 9.921], [3.024, 4.492, 9.056], [2.878, 5.903, 8.29], [8.433, 7.684, 9.736], [0.759, 0.532, 5.396], [5.803, 4.938, 5.938], [9.678, 7.114, 7.39], [5.188, 5.582, 12.38], [4.35, 1.038, 11.536], [9.866, 4.404, 7.549], [2.918, 8.298, 9.1], [9.736, 1.646, 11.874], [4.779, 7.23, 7.223], [6.358, 0.833, 6.37], [8.697, 0.546, 11.147], [8.28, 4.0, 5.54], [10.03, 7.358, 5.826], [0.396, 3.266, 5.442], [7.738, 0.859, 7.268], [6.102, 4.681, 10.046], [0.888, 8.255, 5.7], [6.811, 3.658, 6.132], [9.531, 8.192, 10.809], [2.434, 9.765, 11.189], [4.859, 0.7, 7.086], [0.14, 4.227, 8.901], [1.877, 6.956, 11.282], [5.872, 2.997, 12.478], [3.263, 0.778, 7.52], [5.832, 3.481, 8.99], [3.442, 4.75, 10.614], [3.914, 7.117, 8.566], [10.159, 9.804, 7.404], [5.832, 1.787, 11.426], [6.037, 6.415, 6.581], [4.265, 3.652, 8.547], [0.619, 4.308, 11.874], [6.003, 2.13, 9.853], [1.666, 3.696, 8.815], [4.911, 5.496, 10.813], [0.844, 1.93, 6.247], [7.196, 6.24, 7.74], [6.655, 10.052, 5.389], [10.175, 5.834, 5.26], [1.751, 1.904, 11.2], [0.194, 5.648, 9.691], [2.39, 1.992, 6.81], [0.391, 8.638, 10.04], [2.924, 0.787, 10.748], [7.415, 8.677, 5.783], [9.007, 9.492, 11.663], [9.993, 3.12, 9.888], [3.143, 0.889, 9.151], [9.21, 0.554, 7.916], [8.287, 7.394, 8.158], [0.32, 2.723, 11.222], [6.299, 2.237, 5.525], [8.869, 8.301, 5.139], [1.957, 8.393, 10.4], [10.222, 1.77, 7.446], [6.686, 4.876, 14.404], [7.16, 0.814, 11.672], [5.529, 4.32, 13.49], [7.6, 8.695, 7.425], [8.966, 0.505, 9.542], [2.43, 9.941, 7.05], [0.576, 5.891, 11.248], [6.305, 0.456, 21.169], [8.154, 10.467, 19.045], [9.692, 5.326, 21.204], [6.284, 8.973, 24.85], [6.271, 4.25, 19.324], [0.669, 7.203, 18.478], [2.786, 8.975, 24.852], [5.982, 3.907, 17.391], [9.701, 9.161, 16.747], [9.721, 8.957, 18.613], [4.84, 2.993, 20.083], [4.531, 6.57, 22.848], [9.996, 4.174, 17.602], [4.68, 0.07, 19.026], [4.529, 2.572, 24.424], [9.782, 6.534, 24.809], [1.033, 9.294, 23.039], [2.782, 3.721, 24.861], [2.714, 4.361, 17.556], [6.28, 1.279, 24.795], [6.273, 5.431, 21.157], [2.783, 10.41, 23.318], [1.025, 1.324, 22.839], [6.285, 10.41, 23.322], [4.528, 1.319, 22.838], [7.99, 5.393, 19.203], [9.784, 10.414, 23.325], [9.784, 8.977, 24.856], [9.828, 7.827, 20.632], [4.534, 9.292, 23.033], [8.033, 1.323, 22.842], [4.534, 7.826, 24.428], [1.027, 0.896, 20.633], [8.187, 1.126, 20.662], [1.03, 2.572, 24.429], [3.023, 4.088, 19.622], [6.277, 3.721, 24.852], [0.971, 6.664, 20.65], [7.974, 6.886, 20.658], [9.541, 4.069, 19.578], [8.035, 7.826, 24.429], [7.727, 2.846, 19.677], [6.281, 5.161, 23.328], [2.781, 5.161, 23.334], [4.63, 6.883, 20.628], [7.931, 7.908, 18.791], [1.033, 7.828, 24.434], [9.781, 1.282, 24.799], [2.688, 7.744, 20.376], [2.8, 0.013, 21.252], [0.98, 5.942, 15.583], [9.783, 5.164, 23.335], [8.036, 6.572, 22.847], [1.003, 5.468, 17.424], [9.756, 0.005, 21.288], [4.852, 7.858, 18.78], [8.033, 4.046, 23.042], [8.037, 9.295, 23.036], [1.056, 4.854, 19.577], [2.783, 6.533, 24.805], [0.826, 10.197, 19.085], [2.779, 1.279, 24.79], [1.032, 4.048, 23.047], [6.286, 6.53, 24.799], [6.324, 9.234, 18.638], [10.078, 2.305, 20.312], [4.528, 4.043, 23.036], [8.031, 2.575, 24.429], [9.78, 3.723, 24.861], [4.407, 1.125, 20.659], [2.875, 5.325, 21.234], [1.029, 6.575, 22.851], [8.297, 1.532, 16.59], [0.975, 8.576, 14.702], [4.545, 5.412, 19.198], [2.474, 2.179, 19.926], [6.226, 9.598, 16.774], [6.241, 8.56, 14.06], [8.263, 6.27, 16.302], [4.68, 5.293, 16.337], [4.353, 1.512, 16.599], [6.313, 8.016, 20.868], [1.515, 3.366, 14.612], [4.24, 3.939, 14.397], [2.871, 8.918, 18.448]]}, "structure_after_r2SCAN": {"cell_angstrom": [10.5, 10.5, 30.0], "elements": "Si O O Si O O Si O O O O O O O O O O O Si Si O Si O O O O Si Si O O Si O O Si Si O Si O Si Si O O O O Si Si O O O O O O O Si Si O O O Si Si Si O O Si O O O Si O O O Si O O O O Hf O O O O Hf O O O O Hf O O O O O O Hf O Hf O O Hf O O O O Hf Hf Hf Hf Hf O Hf Hf Hf Hf O Hf Hf Hf O Hf O O O O Hf O Hf O O O O O O O O O O Hf O O Hf O Hf O O Cs Cs O O O Cs Cs Pb Cs O Cs O Pb", "tags": "0010011010001101100100001001101110110010011110000110110111001001011101011112112111121122221212222122122211212111212211221112211122121222112221121111111111111", "positions_angstrom": [[9.808, 4.388, 5.934], [6.827, 3.411, 7.728], [9.916, 6.894, 11.803], [0.954, 9.727, 6.382], [6.502, 7.398, 5.386], [4.832, 6.842, 9.9], [3.027, 4.494, 9.064], [2.878, 5.903, 8.29], [8.456, 7.673, 9.728], [0.759, 0.532, 5.396], [5.803, 4.938, 5.938], [9.678, 7.114, 7.39], [5.282, 5.555, 12.356], [4.354, 1.074, 11.51], [9.866, 4.404, 7.549], [2.933, 8.303, 9.095], [9.742, 1.606, 11.853], [4.779, 7.23, 7.223], [6.358, 0.833, 6.37], [8.72, 0.505, 11.131], [8.28, 4.0, 5.54], [10.03, 7.358, 5.826], [0.396, 3.266, 5.442], [7.738, 0.859, 7.268], [6.117, 4.66, 10.008], [0.888, 8.255, 5.7], [6.811, 3.658, 6.132], [9.568, 8.164, 10.806], [2.46, 9.756, 11.172], [4.859, 0.7, 7.086], [0.145, 4.22, 8.91], [1.897, 6.938, 11.268], [6.056, 3.0, 12.273], [3.263, 0.778, 7.52], [5.826, 3.455, 8.986], [3.464, 4.743, 10.616], [3.914, 7.117, 8.566], [10.159, 9.804, 7.404], [5.88, 1.739, 11.341], [6.037, 6.415, 6.581], [4.265, 3.652, 8.547], [0.644, 4.28, 11.862], [5.989, 2.055, 9.752], [1.672, 3.701, 8.783], [4.949, 5.479, 10.814], [0.844, 1.93, 6.247], [7.196, 6.24, 7.74], [6.655, 10.052, 5.389], [10.175, 5.834, 5.26], [1.751, 1.884, 11.16], [0.205, 5.635, 9.698], [2.39, 1.992, 6.81], [0.415, 8.612, 10.015], [2.934, 0.782, 10.738], [7.415, 8.677, 5.783], [9.05, 9.466, 11.639], [10.008, 3.1, 9.88], [3.151, 0.878, 9.137], [9.21, 0.554, 7.916], [8.287, 7.394, 8.158], [0.314, 2.709, 11.234], [6.299, 2.237, 5.525], [8.869, 8.301, 5.139], [1.973, 8.377, 10.404], [10.222, 1.77, 7.446], [7.409, 4.942, 13.776], [7.166, 0.724, 11.571], [6.035, 4.329, 13.341], [7.6, 8.695, 7.425], [8.987, 0.481, 9.522], [2.43, 9.941, 7.05], [0.591, 5.861, 11.264], [7.254, -0.231, 20.843], [9.162, 9.823, 18.815], [10.656, 4.649, 20.962], [7.24, 8.28, 24.602], [7.25, 3.617, 19.09], [1.571, 6.529, 18.226], [3.742, 8.283, 24.604], [6.968, 3.539, 17.117], [10.652, 8.521, 16.517], [10.681, 8.282, 18.396], [5.79, 2.299, 19.678], [5.486, 5.877, 22.6], [10.936, 3.468, 17.355], [5.529, -0.604, 18.807], [5.484, 1.879, 24.176], [10.738, 5.841, 24.561], [1.988, 8.602, 22.791], [3.738, 3.028, 24.613], [3.663, 3.776, 17.32], [7.236, 0.586, 24.547], [7.22, 4.752, 20.894], [3.738, 9.717, 23.07], [1.98, 0.632, 22.591], [7.24, 9.718, 23.074], [5.484, 0.627, 22.59], [8.974, 4.745, 18.968], [10.739, 9.721, 23.077], [10.74, 8.285, 24.608], [10.793, 7.16, 20.401], [5.489, 8.6, 22.785], [8.988, 0.63, 22.594], [5.49, 7.133, 24.18], [1.972, 0.22, 20.414], [9.159, 0.482, 20.432], [1.986, 1.879, 24.181], [3.954, 3.432, 19.397], [7.233, 3.028, 24.604], [1.923, 5.988, 20.428], [8.945, 6.223, 20.437], [10.49, 3.394, 19.342], [8.991, 7.134, 24.181], [8.676, 2.186, 19.4], [7.236, 4.468, 23.08], [3.737, 4.469, 23.086], [5.593, 6.24, 20.422], [8.87, 7.269, 18.581], [1.989, 7.136, 24.186], [10.736, 0.589, 24.551], [3.643, 7.073, 20.132], [3.748, -0.665, 21.0], [1.787, 5.3, 15.352], [10.738, 4.471, 23.087], [8.992, 5.88, 22.599], [1.894, 4.808, 17.189], [10.707, -0.673, 21.036], [5.858, 7.213, 18.566], [8.989, 3.354, 22.794], [8.992, 8.602, 22.788], [1.995, 4.196, 19.318], [3.738, 5.84, 24.557], [1.788, 9.538, 18.838], [3.734, 0.586, 24.542], [1.987, 3.355, 22.799], [7.241, 5.838, 24.551], [7.297, 8.653, 18.525], [11.018, 1.635, 20.089], [5.484, 3.351, 22.788], [8.986, 1.882, 24.181], [10.736, 3.03, 24.613], [5.335, 0.483, 20.428], [3.815, 4.642, 20.992], [1.984, 5.882, 22.603], [9.439, 0.745, 16.38], [2.053, 7.936, 14.698], [5.476, 4.772, 18.979], [3.415, 1.543, 19.761], [7.218, 9.102, 16.674], [7.174, 7.932, 14.12], [9.152, 5.544, 16.072], [5.483, 5.033, 16.51], [5.464, 1.107, 16.47], [7.276, 7.35, 20.682], [2.489, 2.907, 14.21], [5.021, 3.856, 14.479], [3.856, 8.291, 18.233]]}, "run_times": ["melt and quench of 2 cells with the learned potential PET-MAD, 64 runs (157 atoms): 2,016 to 4,639 s each on 4 vCPUs (AMD EPYC, Intel Xeon).", "r²SCAN relaxation, 127 runs (157 atoms): 111 to 1,214 s each on 16 vCPUs (AMD EPYC, Intel Xeon).", "HSE06 single point, 4 runs (157 atoms): 427 to 659 s each on 16 vCPUs (AMD EPYC)."]}